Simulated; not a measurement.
{"formula": "TlHgFeF6", "space_group": "P-31c", "property": "orbital make-up of the electronic states", "method": {"name": "r²SCAN+U (U = 2.5 eV on Fe), with Löwdin's projections of the states", "program": "our DFT code", "known_error": "In our tests on eleven compounds of Cr to Ni, VASP's U, which acts on other orbitals than our DFT code's, gave the d states 1 to 9 points more of the valence edge, in one made the lowest empty state another band's, and moved the d states' centre up by up to 0.4 eV and the anion's p down by up to 0.6 in the five where those were compared, while another choice of orbitals often changes a share by 10 to 60% of itself."}, "notes": ["Our DFT code projects the states on free atoms' orbitals, made orthogonal by Löwdin's method, and our own script averages over energy, so counts and shares are approximate.", "A shell's centre is the mean energy of the middle 80% of its filled states, over all its element's atoms, and its marks are the means around their 10% and 90% points. Its count includes its share of the bonds, so a formally empty shell has one too.", "What a shell has below the lowest energy that is counted, as in the 2s bands of N, O and F, is left out, so its count can be short.", "Energies are from the valence-band top, and states are counted down to −12 eV, or −17 for Tl 6s and Hg 5d. A shell may have gaps between its marks, so its centre is a mean and needn't be a level. Weight in a distant band can pull a mark far out, and the centre too.", "The U lowers the filled states of the shell that it acts on and raises the empty ones, so these figures depend on its size.", "The shares of the highest filled and the lowest empty state are means over any states that are degenerate with them. Those within 0.3 eV can differ, since a flatter band nearby can outweigh that state.", "The rest of the states lies in shells that aren't named, such as most elements' outer s, or in no orbital, as between the atoms. Most metals' empty p shells aren't projected on, so their neighbours' counts and shares take in part of that weight.", "These states are calculated without spin–orbit coupling, which would split Hg 5d and Tl 6p.", "The remaining notes are on the crystal's structure and ground state.", "In our tests on five chlorides and bromides, the gap in r²SCAN with a U was up to 1.5 eV too narrow. We have tested no fluoride, whose gap may be several eV too narrow.", "r²SCAN+U can choose the wrong magnetic order, or give one to a crystal that really has none."], "values": {"filled_shells": {"Tl 6s": {"electrons_per_atom": 1.9, "centre_eV": -1.5, "lower_mark_eV": -4.3, "upper_mark_eV": -0.2}, "Tl 6p": {"electrons_per_atom": 0.3, "centre_eV": -3.05, "lower_mark_eV": -5.2, "upper_mark_eV": -1.3}, "Hg 5d": {"electrons_per_atom": 9.9, "centre_eV": -4.36, "lower_mark_eV": -5.4, "upper_mark_eV": -1.6}, "Fe 3d": {"electrons_per_atom": 5.5, "centre_eV": -5.88, "lower_mark_eV": -7.0, "upper_mark_eV": -2.0}, "F 2p": {"electrons_per_atom": 5.7, "centre_eV": -3.01, "lower_mark_eV": -5.2, "upper_mark_eV": -1.4}}, "shares_within_0.3_eV_of_the_valence_band_top_percent": {"Tl 6s": 50, "F 2p": 42, "Fe 3d": 4, "Hg 5d": 2, "the rest": 1}, "shares_within_0.3_eV_of_the_conduction_band_bottom_percent": {"Fe 3d": 82, "F 2p": 7, "Tl 6p": 1, "the rest": 10}, "shares_of_the_highest_filled_state_percent": {"Tl 6s": 49, "F 2p": 44, "Fe 3d": 4, "Hg 5d": 3, "the rest": 1}, "shares_of_the_lowest_empty_state_percent": {"Fe 3d": 54, "Tl 6p": 8, "F 2p": 6, "the rest": 32}}, "structure": {"cell": {"a": 5.812, "c": 11.1}, "sites": [["Tl", "2b", 0, 0, 0], ["Hg", "2c", "1/3", "2/3", 0.25], ["Fe", "2d", "2/3", "1/3", 0.25], ["F", "12i", 0.046, 0.4016, 0.651]], "relaxed_in": "r²SCAN+U (U = 2.5 eV on Fe)", "starting_structure": "a calculated one from the Alexandria database"}, "ground_state": {"method": "r²SCAN+U", "program": "our DFT code", "energy_above_hull_meV_per_atom": 46, "magnetic_order": "antiferromagnetic"}, "run_times": {"this_property": ["Our DFT code, r²SCAN+U single point with density of states (36 atoms, 45 k-points, 300-point k-mesh for the density of states, spin-polarised): 3.9 min on 16 vCPUs (Intel Xeon)."]}}